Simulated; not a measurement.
{"formula": "Tl4Sb2S5", "space_group": "Cm", "property": "orbital make-up of the electronic states", "method": {"name": "r²SCAN+rVV10, with Löwdin's projections of the states", "program": "our DFT code", "known_error": "In our tests on 61 crystals, our DFT code and VASP agreed within 0.05 eV on a centre and 1 point on a share nine times in ten, but another choice of orbitals often changes a share by 10 to 60% of itself, and typically moves a centre by 0.1 eV, or by 0.3 for an early metal's d and 0.7 for a metal's p."}, "notes": ["Our DFT code projects the states on free atoms' orbitals, made orthogonal by Löwdin's method, and our own script averages over energy, so counts and shares are approximate.", "A shell's centre is the mean energy of the middle 80% of its filled states, over all its element's atoms, and its marks are the means around their 10% and 90% points. Its count includes its share of the bonds, so a formally empty shell has one too.", "Energies are from the valence-band top, and states are counted down to −17 eV. A shell may have gaps between its marks, so its centre is a mean and needn't be a level. Weight in a distant band can pull a mark far out, and the centre too.", "The shares of the highest filled and the lowest empty state are means over any states that are degenerate with them. Those within 0.3 eV can differ, since a flatter band nearby can outweigh that state.", "The rest of the states lies in shells that aren't named, such as most elements' outer s, or in no orbital, as between the atoms.", "These states are calculated without spin–orbit coupling, which would split Sb 5p and Tl 6p.", "The remaining notes are on the crystal's structure and ground state.", "Without spin–orbit coupling, a narrow gap in r²SCAN+rVV10 of a compound of Sb, Te, Hg or Tl can be too wide as well as too narrow."], "structure": {"cell": {"a": 9.893, "b": 7.46, "c": 8.921, "beta": 109.28}, "sites": [["Tl", "2a", 0, 0, 0], ["Tl", "2a", 0.0071, 0, 0.5658], ["Tl", "2a", 0.2616, 0, 0.387], ["Tl", "2a", 0.5873, 0, 0.6754], ["Sb", "2a", 0.3466, 0, 0.9195], ["Sb", "2a", 0.6254, 0, 0.3034], ["S", "2a", 0.6152, 0, 0.0216], ["S", "4b", 0.3256, 0.2436, 0.732], ["S", "4b", 0.4602, 0.2464, 0.2764]], "relaxed_in": "r²SCAN+rVV10", "starting_structure": "a calculated one from the Alexandria database"}, "values": {"filled_shells": {"Tl 6s": {"electrons_per_atom": 1.8, "centre_eV": -4.63, "lower_mark_eV": -6.5, "upper_mark_eV": -1.1}, "Tl 6p": {"electrons_per_atom": 1.0, "centre_eV": null, "lower_mark_eV": null, "upper_mark_eV": -1.3}, "Sb 5s": {"electrons_per_atom": 1.7, "centre_eV": -8.92, "lower_mark_eV": -14.1, "upper_mark_eV": -2.5}, "Sb 5p": {"electrons_per_atom": 2.5, "centre_eV": null, "lower_mark_eV": null, "upper_mark_eV": -1.7}, "S 3p": {"electrons_per_atom": 4.6, "centre_eV": -2.46, "lower_mark_eV": -5.8, "upper_mark_eV": -0.8}}, "shares_within_0.3_eV_of_the_valence_band_top_percent": {"S 3p": 67, "Tl 6s": 19, "Sb 5s": 4, "Tl 6p": 4, "Sb 5p": 3, "the rest": 2}, "shares_within_0.3_eV_of_the_conduction_band_bottom_percent": {"Tl 6p": 41, "Sb 5p": 27, "S 3p": 18, "Sb 5s": 3, "Tl 6s": 2, "the rest": 9}, "shares_of_the_highest_filled_state_percent": {"S 3p": 69, "Tl 6s": 20, "Sb 5s": 4, "Sb 5p": 3, "Tl 6p": 3, "the rest": 2}, "shares_of_the_lowest_empty_state_percent": {"Tl 6p": 48, "Sb 5p": 24, "S 3p": 17, "Sb 5s": 2, "Tl 6s": 2, "the rest": 6}}, "ground_state": {"method": "r²SCAN+rVV10", "program": "our DFT code", "energy_above_hull_meV_per_atom": 43, "magnetic_order": "none"}, "notes_on_the_results": {"notes": ["Part of Tl 6p lies far down, among the s bands, which pull its lower mark down to −13.0 eV, and can pull its centre too, which comes out at −4.57 eV, so neither is given as a value.", "Part of Sb 5p lies far down, among the s bands, which pull its lower mark down to −12.1 eV, and can pull its centre too, which comes out at −4.44 eV, so neither is given as a value."]}, "run_times": {"this_property": ["Our DFT code, r²SCAN+rVV10 single point with density of states (11 atoms, 75 k-points, 700-point k-mesh for the density of states): 72 s on 16 vCPUs (Intel Xeon)."]}}